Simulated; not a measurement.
{"formula": "HfNi3P2", "space_group": "C2/m", "property": "orbital make-up of the electronic states", "method": {"name": "r²SCAN, with Löwdin's projections of the states", "program": "our DFT code", "known_error": "In our tests on 61 crystals, our DFT code and VASP agreed within 0.05 eV on a centre and 1 point on a share nine times in ten, but another choice of orbitals often changes a share by 10 to 60% of itself, and typically moves a centre by 0.1 eV, or by 0.3 for an early metal's d and 0.7 for a metal's p."}, "notes": ["Our DFT code projects the states on free atoms' orbitals, made orthogonal by Löwdin's method, and our own script averages over energy, so counts and shares are approximate.", "A shell's centre is the mean energy of the middle 80% of its filled states, over all its element's atoms, and its marks are the means around their 10% and 90% points. Its count includes its share of the bonds, so a formally empty shell has one too.", "Energies are from the Fermi level, and states are counted down to −12 eV, or −17 for Hf 5d and P 3p. A shell may have gaps between its marks, so its centre is a mean and needn't be a level. Weight in a distant band can pull a mark far out, and the centre too.", "Densities of states are of both spins, and are converged to about 5%, except beside narrow peaks and in dips. Those at the Fermi level are averaged over about 0.1 eV, so beside a steep edge they take in its tail.", "The rest of the states lies in shells that aren't named, such as most elements' outer s, or in no orbital, as between the atoms. Most metals' empty p shells aren't projected on, so their neighbours' counts and shares take in part of that weight.", "These states are calculated without spin–orbit coupling, which would split Hf 5d."], "structure": {"cell": {"a": 14.555, "b": 3.579, "c": 8.899, "beta": 105.97}, "sites": [["Hf", "2a", 0, 0, 0], ["Hf", "4i", 0.1527, 0, 0.6985], ["Ni", "2d", 0, 0.5, 0.5], ["Ni", "4i", 0.0399, 0, 0.3342], ["Ni", "4i", 0.2178, 0, 0.3922], ["Ni", "4i", 0.3218, 0, 0.0333], ["Ni", "4i", 0.3736, 0, 0.7922], ["P", "4i", 0.1978, 0, 0.1343], ["P", "4i", 0.3605, 0, 0.5402], ["P", "4i", 0.4633, 0, 0.2079]], "relaxed_in": "r²SCAN", "starting_structure": "a calculated one from the Alexandria database"}, "values": {"filled_shells": {"Hf 5d": {"electrons_per_atom": 3.3, "centre_eV": -3.64, "lower_mark_eV": -9.4, "upper_mark_eV": -0.6}, "Ni 3d": {"electrons_per_atom": 8.8, "centre_eV": -2.73, "lower_mark_eV": -5.0, "upper_mark_eV": -1.1}, "P 3p": {"electrons_per_atom": 3.8, "centre_eV": -5.74, "lower_mark_eV": -8.0, "upper_mark_eV": -2.1}}, "states_at_the_fermi_level_per_eV_per_atom": 0.45, "mean_states_per_eV_per_atom_in_ranges_from_the_fermi_level": {"−1.5 to 0 eV": 0.61, "−0.3 to 0 eV": 0.42, "0 to 0.3 eV": 0.36, "0 to 1.5 eV": 0.35}, "shares_at_the_fermi_level_percent": {"Ni 3d": 56, "Hf 5d": 23, "P 3p": 15, "the rest": 6}, "states_at_the_fermi_level_per_eV_per_atom_of_its_element": {"Hf 5d": 0.63, "Ni 3d": 0.5, "P 3p": 0.2}}, "ground_state": {"method": "r²SCAN", "program": "our DFT code", "energy_above_hull_meV_per_atom": 27, "magnetic_order": "none"}, "notes_on_the_results": {"notes": ["Within 1.5 eV of the Fermi level the density of states, per eV and atom and averaged over about 0.1 eV, is highest (0.89) at −1.40 eV. Within 1.5 eV of the Fermi level it is lowest (0.25) at +0.90 eV."]}, "run_times": {"this_property": ["Our DFT code, r²SCAN single point with density of states (18 atoms, 400 k-points, 2,888-point k-mesh for the density of states): 2.9 min on 16 vCPUs (AMD EPYC)."]}}